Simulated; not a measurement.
{"formula": "AgCuInGaTe4", "space_group": "I-4", "property": "point defect", "of": {"defect": "In vacancy"}, "method": {"name": "HSE06 supercell at one k-point, with the atoms held where r²SCAN+rVV10 left them after a search in PBEsol, and corrected for its size", "program": "VASP 6.6.1, with our DFT code for the band gap and the permittivities, and pydefect 0.10.1 for the correction", "known_error": "This sort of defect wasn't checked systematically, but donors' levels deeper than 0.1 eV were 0.3 eV from measured ones on average, and anion vacancies' 0.5 eV."}, "notes": ["Charges from +1 to −3 were calculated, in a supercell of 48 atoms whose images lie 11.6 Å apart. There, at one mean-value k-point, away from Γ, VASP relaxed 25 defect structures with PBEsol, and then, with r²SCAN+rVV10, the best at each charge that the defect held. A relaxation stops, often at its first step in the second functional, once it is predicted to gain under 4 meV more in the first or 8 meV in the second, and that gain is counted. One that runs out of steps may have up to 50 meV left. The size correction (after Kumagai and Oba) uses a static permittivity of 12.8 to 13.4 by axis.", "At a charge of −1 or above, the vacancy's holes can bond the anions around it in many ways. So further starting structures brought those anions together, or moved one towards the empty site. The most promising new structures, if any, were also relaxed in r²SCAN+rVV10, and count where it finds them clearly lower. A still lower one isn't ruled out.", "The remaining notes are on the crystal's structure and ground state.", "r²SCAN+rVV10 puts Cu's and Ag's filled d levels too high, so such a compound's gap is typically 0.6 to 1.1 eV too narrow, and can close.", "With spin–orbit coupling a gap in r²SCAN+rVV10 is usually too narrow, so it needn't be nearer the real one than the gap without."], "caution": "Some of these results are doubtful; see the notes after them.", "values": {"host_band_gap_eV": 1.1, "stable_charges": [0, -1, -2, -3], "transition_levels": [{"charges": "0/-1", "above_valence_band_eV": null, "below_conduction_band_eV": null}, {"charges": "-1/-2", "above_valence_band_eV": null, "below_conduction_band_eV": null}, {"charges": "-2/-3", "above_valence_band_eV": null, "below_conduction_band_eV": null}]}, "structure": {"cell": {"a": 6.256, "c": 12.25}, "sites": [["Ag", "2a", 0, 0, 0], ["Cu", "2c", 0, 0.5, 0.25], ["In", "2d", 0, 0.5, 0.75], ["Ga", "2b", 0, 0, 0.5], ["Te", "8g", 0.2241, 0.2581, 0.3744]], "relaxed_in": "r²SCAN+rVV10", "starting_structure": "a calculated one from the Materials Project"}, "ground_state": {"method": "r²SCAN+rVV10", "program": "our DFT code", "energy_above_hull_meV_per_atom": 5, "magnetic_order": "none"}, "notes_on_the_results": {"notes": ["VASP then ran HSE06 on five of the defect's structures and on the perfect cell, with the atoms held. Those are the states that were stable in r²SCAN or might become so, and the hybrid hasn't tested any other charge. The valence-band top is the perfect cell's highest level, moved by r²SCAN's step from its k-point to the true top, and the gap of 1.1 eV is HSE06's by our DFT code. These values leave out spin–orbit coupling, which narrows the ground state's gap by 0.18 eV.", "A carrier is widely spread in the hybrid. In so small a cell its exchange with itself and the size correction then make its level too deep, so that isn't settled. In our tests such acceptors came out 0.15 to 0.35 eV deeper than measured.", "As the Fermi level rises through the gap, the defect's charge goes from 0 to −1, then −2, then −3. (0/−1) isn't settled, and came out 0.14 eV above the valence-band top and 0.97 eV below the conduction-band bottom. (−1/−2) isn't settled, and came out 0.34 eV above the valence-band top and 0.76 eV below the conduction-band bottom. (−2/−3) isn't settled, and came out 0.71 eV above the valence-band top and 0.39 eV below the conduction-band bottom. No positive state was found to be stable in the gap.", "Counting from the valence-band top, the study from r²SCAN+rVV10's energies, in the same gap, has (0/−1) shallow, about 0.025 eV from the valence-band top by a hydrogen-like model; (−1/−2) at 0.25 eV; (−2/−3) at 0.54 eV.", "At a charge of −3, its 4 nearest Te (at first 2.81 Å away) move about 0.35 Å inwards. At a charge of −2, with one unpaired electron, its 4 nearest Te (at first 2.81 Å away) move about 0.3 Å inwards. At a charge of −1, its 4 nearest Te (at first 2.81 Å away) move about 0.35 Å inwards. At a charge of 0, with one unpaired electron and 40% of the atoms' spin on three Te, its 4 nearest Te (at first 2.81 Å away) move about 0.3 Å inwards.", "At a charge of 0, −1 and −2 a carrier has a wide orbital, which in so small a cell gains up to 0.09 eV too much by exchange with itself, so it may be bound that much less.", "In r²SCAN another spin lay about as low at a charge of −1. The hybrid wasn't run with that spin, so such a charge may be more stable than it seems here."]}, "run_times": {"this_property": ["Our DFT code, r²SCAN single point, 2 runs (8 atoms): 13 s (36 k-points) and 27 s (144 k-points) on 4 vCPUs (Intel Xeon Platinum 8488C).", "Our DFT code, r²SCAN single point with band energies, 3 runs (8 atoms): from 14 s (5×5×5 k-mesh, bands at 3 k-points) to 46 s (75 k-points, bands at 4 k-points) on 4 vCPUs, summing to 1.7 min.", "Our DFT code, HSE06 single point with band energies (8 atoms, 75 k-points, bands at 1 k-point): 69 s on 16 vCPUs (Intel Xeon).", "Our DFT code, r²SCAN DFPT Γ-point phonons, permittivity and Born charges with their ground state (8 atoms, 144 k-points, further k-points of its own for the field's response): 2.8 min on 16 vCPUs (Intel Xeon).", "pydefect, finite-size charge corrections, 30 runs: 2 to 3 s each on 4 vCPUs, summing to 71 s.", "Its runs, timed or not, include those on the perfect crystal, and the semilocal search for the defect's structures."]}}